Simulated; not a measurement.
{"formula": "Hf2Pd3CuAl2", "space_group": "P3m1", "property": "optical response and colour of a metal", "method": {"name": "r²SCAN", "program": "dft", "known_error": "In our tests on 21 metals, its reflectance near 633 nm missed the measured one by 4 percentage points in the median, but by 19 to 28 in copper, TiN and AuAl₂, and in an earlier test by 38 in VN."}, "notes": ["The spectrum is that of independent particles, without local fields or spin–orbit coupling. The free electrons' damping isn't calculated, but taken as 0.1 eV. The transitions between bands are smeared by 0.1 eV, and their lifetimes, which would smooth peaks and dips, are left out.", "A reflectance is a flat surface's at normal incidence, and the colour is that of its mirror reflection in daylight. They and ε are means over polarisations. The film is free-standing and has that mean ε, and the sunlight is AM1.5G. The sphere is far smaller than the wavelength, and a value for a range is a mean over photon energy. The dip is the lowest clear local minimum from 390 to 750 nm, and its place is only rough.", "The lowest plasmon is taken as the first energy at which ε₁ rises through zero with an ε₂ under 2, or under 5 if that zero is sharp. The strongest peak of energy loss can lie far higher. Over 8 eV ε₁ often grazes zero, so the plasmon can be many eV wide, and another zero could have counted. Its energy hasn't been tested against measurement."], "structure": {"cell": {"a": 4.259, "c": 8.365}, "sites": [["Hf", "1a", 0, 0, 0], ["Hf", "1b", "1/3", "2/3", 0.5015], ["Pd", "1a", 0, 0, 0.3288], ["Pd", "1a", 0, 0, 0.6647], ["Pd", "1b", "1/3", "2/3", 0.8464], ["Cu", "1b", "1/3", "2/3", 0.168], ["Al", "1c", "2/3", "1/3", 0.2505], ["Al", "1c", "2/3", "1/3", 0.7536]], "relaxed_in": "r²SCAN", "starting_structure": "a calculated one from the Open Quantum Materials Database"}, "values": {"unscreened_plasma_energy_of_free_electrons_eV": 3.84, "least_unscreened_plasma_energy_over_polarisations_eV": 2.02, "polarisation_of_plasmon_and_onset": "across c", "lowest_plasmon_eV": 14.15, "interband_onset_eV": null, "reflectance_percent": {"450 nm": 43, "550 nm": 40, "633 nm": 36, "650 nm": 35}, "permittivity_at_633_nm": {"ε1": 6.5, "ε2": 10}, "dip_in_reflectance": {"wavelength_nm": 670, "reflectance_percent": 34}, "interband_ε2": {"0.5 eV": 36, "0.75 eV": 35, "1 eV": 28, "1.25 eV": 19, "1.5 eV": 12, "2 eV": 10, "3 eV": 15, "5 eV": 7.3}, "colour_CIELAB": {"L*": 69, "a*": -3, "b*": -5, "C*": 5}, "sunlight_absorbed_by_an_opaque_piece_percent": 49, "daylight_through_a_10_nm_film_percent": 34, "width_of_hyperbolic_range_eV": 0.0, "absorption_of_a_small_sphere_in_water_um2_per_um3": {"400 to 700 nm": 12, "700 to 1350 nm": 8.9}, "mean_interband_ε2_from_800_to_2500_nm": 26}, "ground_state": {"method": "r²SCAN", "program": "dft", "energy_above_hull_meV_per_atom": 13, "magnetic_order": "none"}, "notes_on_the_results": {"notes": ["The free electrons' plasma energy is 3.84 eV (4.5 across c and 2.0 along c). The plasmon is given for light polarised across c, where the crystal conducts best. That polarisation's ε₁ first rises through zero at 1.72 eV, but with an ε₂ of 7.4 that is too damped to count as a plasmon. The lowest zero that is sharp, or has little loss, is the plasmon at 14.15 eV.", "Up to 8 eV, the mean ε₂ of the transitions between bands has a local peak of 17 at 3.2 eV. For light polarised across c, the ε₂ of the transitions between bands is already over 1 at 0.3 eV, the lowest energy that is looked at, so no onset is given. A clear window, in which it stays under 1 just above the plasmon, is looked for only where the plasmon lies under 5 eV.", "At 633 nm, depending on the polarisation, it reflects 34% across c and 40% along c, a contrast of 6 points.", "Between 0.5 and 5 eV, a small sphere of it in water absorbs with its most prominent peak at 1.68 eV, where its cross-section for each volume is 17 μm² per μm³ and ε is −0.97 + 7.8i for the polarisation that absorbs most. By 5 eV that cross-section has risen further, to 57. The sphere's plasmon needs ε₁ near −3.5 and a small ε₂.", "From 0.45 eV to 1.71 eV, ε₁ is negative for one polarisation and positive for another, and that is the widest of several such stretches. But to count as hyperbolic it has to be larger in size than ε₂ in both, and no such range is 0.05 eV wide. Within that stretch it comes nearest at 0.68 eV, where ε is −24 + 45i across c and 15 + 28i along c."]}, "run_times": {"this_property": ["r²SCAN single point with independent-particle optics (8 atoms, 576 k-points, 132 bands, k·p interpolation between the k-points): 1.7 min on 4 vCPUs (AMD EPYC)."]}}